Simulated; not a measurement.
{"formula": "PdPt4Te8", "space_group": "R-3m", "property": "relaxed structure and formation energy", "method": {"name": "r²SCAN+rVV10", "program": "our DFT code"}, "notes": ["A learned potential took the relaxation's first steps, and DFT finished it. No distortion of lower symmetry was looked for, except any that an order of spins or orbitals brings, so the crystal may be unstable against one.", "The values with spin–orbit coupling rest on a further run, with no atom moved. All the others leave it out. In our tests on six compounds, our DFT code and VASP differed by 0.01 eV per atom on average in the coupling's effect on the formation energy.", "The hull is built from a list of measured and predicted phases of these elements, in the same method. Most of those were relaxed by a learned potential and then loosely by DFT, which in a few left the potential's cell as it was.", "In our tests the cohesive energies of 22 transition metals missed by 0.4 eV per atom on average, and a compound carries its elements' errors in proportion.", "The states at the Fermi level are averaged over about 0.1 eV.", "A label such as Pt1 counts that element's sites, in the structure's order.", "The formation energy is relative to fcc Pd (ferromagnetic in r²SCAN+rVV10, unlike the real metal; the moments lower that metal by about 10 meV per Pd atom), fcc Pt and trigonal Te.", "Our list of phases has no other structure of this formula, so none was compared."], "structure": {"cell": {"a": 7.933, "c": 18.644}, "sites": [["Pd", "3a", 0, 0, 0], ["Pt", "3b", 0, 0, 0.5], ["Pt", "9d", 0.5, 0, 0.5], ["Te", "6c", 0, 0, 0.2428], ["Te", "18h", 0.1629, 0.8371, 0.0899]], "relaxed_in": "r²SCAN+rVV10", "before_relaxation": {"source": "a calculated one from the Alexandria database", "space_group": "R-3m", "cell": {"a": 8.029, "c": 19.169}, "sites": [["Pd", "3a", 0, 0, 0], ["Pt", "3b", 0, 0, 0.5], ["Pt", "9d", 0.5, 0, 0.5], ["Te", "6c", 0, 0, 0.24], ["Te", "18h", 0.1612, 0.8388, 0.0918]]}}, "values": {"formation_energy_eV_per_atom": -0.348, "energy_above_hull_meV_per_atom": 71, "cohesive_energy_eV_per_atom": 4.11, "band_gap_eV": 0.0, "states_at_fermi_level_per_eV_per_atom": 0.39, "unenhanced_sommerfeld_coefficient_mJ_per_K2_per_mol_of_atoms": 0.92, "density_g_per_cm3": 9.35, "volume_Å3_per_atom": 26.05, "magnetic_order": "none", "formation_energy_with_spin_orbit_eV_per_atom": -0.324, "band_gap_with_spin_orbit_eV": 0.0, "states_at_fermi_level_with_spin_orbit_per_eV_per_atom": 0.43, "dimensions_of_bonding": 3, "is_polar": false, "nearest_neighbours_Å": {"Pt–Te": 2.68, "Pd–Te": 2.8}, "neighbours": {"Pd": "6 Te at 2.80 Å [PdTe₆ octahedron]", "Pt1": "6 Te at 2.74 Å [PtTe₆ octahedron, angles 85 to 95°]", "Pt2": "6 Te (4 at 2.68 and 2 at 2.69 Å) [PtTe₆ octahedron, angles 85 to 95°]", "Te1": "3 Pt at 2.69 Å", "Te2": "3 Pt (2 at 2.68 and 1 at 2.74 Å) and 1 Pd at 2.80 Å"}, "shortest_distances_of_other_pairs_Å": {"Pd–Pt": 3.86, "Pt–Pt": 3.97}, "lowest_mixture_of_other_formulas": [{"formula": "PtTe2", "space_group": "P-3m1", "share_of_atoms": 0.615, "formation_energy_eV_per_atom": -0.427, "structure_is_from": "the Materials Project"}, {"formula": "Pt2Te3", "space_group": "R-3m", "share_of_atoms": 0.256, "formation_energy_eV_per_atom": -0.415, "structure_is_from": "the Materials Project"}, {"formula": "Pd3Te2", "space_group": "R32", "share_of_atoms": 0.128, "formation_energy_eV_per_atom": -0.389, "structure_is_from": "OQMD"}], "energy_above_that_mixture_meV_per_atom": 71}, "notes_on_the_results": {"notes": ["Through its 6 Te, Pd shares edges with 6 Pt, and corners with 6 Pt. Through its 6 Te, Pt1 shares edges with 6 Pt, and corners with 6 Pd. Through its 6 Te, Pt2 shares edges with 2 Pd and 6 Pt.", "No lower state came from starting with parallel spins."], "on_the_method": {"known_error": "On compounds with a large volume per atom in our tests, it missed measured formation enthalpies by 0.06 eV per atom and volumes by 1.7% on average. Its competing phases and elements may have used any of our builds. Put on one zero, their energies agreed within 0.13 meV per atom in nine of ten, but about one magnetic run in fifty ended in another state."}}, "run_times": {"relaxation_and_ground_state": ["The learned potential PET-MAD, first guess at the structure, which DFT may not use (13 atoms): 16 s on 4 vCPUs (Intel Xeon).", "Our DFT code, r²SCAN+rVV10 single point, 2 runs (13 atoms): 15 s (98 k-points, light settings) and 20 s (3×3×3 k-mesh, spin-polarised) on 4 vCPUs (Intel Xeon).", "Our DFT code, r²SCAN+rVV10 single point, 3 runs (13 atoms): from 6 s (98 k-points, spin-polarised, light settings) to 14 s (7×7×7 k-mesh) on 16 vCPUs (Intel Xeon), summing to 28 s.", "Our DFT code, r²SCAN+rVV10 relaxation, 2 runs (13 atoms): 17 s (5×5×5 k-mesh, 6 steps) and 25 s (7×7×7 k-mesh, 5 steps) on 16 vCPUs (Intel Xeon).", "Our DFT code, r²SCAN+rVV10 single point with band energies (13 atoms, 5×5×5 k-mesh, bands at 91 k-points): 20 s on 16 vCPUs (Intel Xeon).", "Our DFT code, r²SCAN+rVV10 single point with density of states (13 atoms, 4×4×4 k-mesh, 8×8×8 k-mesh for the density of states): 20 s on 16 vCPUs (Intel Xeon).", "Our DFT code, r²SCAN+rVV10+SOC single point with density of states (13 atoms, 4×4×4 k-mesh, 8×8×8 k-mesh for the density of states): 77 s on 16 vCPUs (Intel Xeon).", "Together these used 53 vCPU-minutes."]}}